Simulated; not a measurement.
{"formula": "K2SrHfTe4", "space_group": "P2/m", "property": "electric field gradients and quadrupole couplings", "method": {"name": "r²SCAN+rVV10", "program": "dft", "known_error": "In our tests on 74 crystals, 83 quadrupole couplings of various elements lay typically 10% from the measured ones, and within 25% four times in five, though small ones can be far off."}, "notes": ["The gradients are for atoms at rest. Vzz is the tensor's principal value of largest size. A coupling is the size of eQVzz/h, for the isotope's tabulated quadrupole moment Q (Stone, IAEA, INDC(NDS)-0833, 2021). A site's number counts its element's sites in the structure's order.", "Spin–orbit coupling is left out, which can move the gradients at and beside Hf and Te. In our tests it moved some heavy elements' by next to nothing, and Bi's in Bi₂Se₃ by over half.", "The remaining notes are on the crystal's structure and ground state.", "Without spin–orbit coupling, a narrow gap in r²SCAN+rVV10 of a compound of Sb, Te, Hg or Tl can be too wide as well as too narrow.", "With spin–orbit coupling a gap in r²SCAN+rVV10 is usually too narrow, so it needn't be nearer the real one than the gap without."], "caution": "Some of these results are doubtful; see the notes after them.", "structure": {"cell": {"a": 7.926, "b": 4.41, "c": 8.433, "beta": 106.87}, "sites": [["K", "1a", 0, 0, 0], ["K", "1e", 0.5, 0.5, 0], ["Sr", "1f", 0, 0.5, 0.5], ["Hf", "1g", 0.5, 0, 0.5], ["Te", "2m", 0.2721, 0, 0.7132], ["Te", "2n", 0.2925, 0.5, 0.2972]], "relaxed_in": "r²SCAN+rVV10", "starting_structure": "a calculated one from the Alexandria database"}, "values": {"sites": {"K1": {"Vzz_1e21_V_per_m2": 0.68, "asymmetry": 0.77, "Vzz_axis": "along b", "isotope": "39K", "quadrupole_coupling_size_MHz": 0.995, "highest_NQR_line_MHz": 0.544}, "K2": {"Vzz_1e21_V_per_m2": -1.13, "asymmetry": 0.42, "Vzz_axis": "at 51° to its shortest bond (to Te)", "isotope": "39K", "quadrupole_coupling_size_MHz": 1.64, "highest_NQR_line_MHz": 0.846}, "Sr": {"Vzz_1e21_V_per_m2": -2.01, "asymmetry": 0.88, "isotope": "87Sr", "quadrupole_coupling_size_MHz": 14.8, "highest_NQR_line_MHz": 2.3}, "Hf": {"Vzz_1e21_V_per_m2": -13.9, "asymmetry": 0.15, "isotope": "177Hf", "quadrupole_coupling_size_MHz": 1133, "highest_NQR_line_MHz": 242}, "Te1": {"Vzz_1e21_V_per_m2": 14.2, "asymmetry": 0.36}, "Te2": {"Vzz_1e21_V_per_m2": -20.1, "asymmetry": 0.4}}}, "ground_state": {"method": "r²SCAN+rVV10", "program": "dft", "energy_above_hull_meV_per_atom": 33, "magnetic_order": "none"}, "notes_on_the_results": {"notes": ["Where the asymmetry is near 1, Vzz's sign and axis say little."]}, "run_times": {"this_property": ["r²SCAN+rVV10 single point with electric field gradients (8 atoms, 140 k-points): 35 s on 4 vCPUs (Intel Xeon)."]}}